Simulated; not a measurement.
{"formula": "CsYO2", "space_group": "P6_3/mmc", "property": "orbital make-up of the electronic states", "method": {"name": "r²SCAN, with Löwdin's projections of the states", "program": "our DFT code", "known_error": "In our tests on 61 crystals, our DFT code and VASP agreed within 0.05 eV on a centre and 1 point on a share nine times in ten, but another choice of orbitals often changes a share by 10 to 60% of itself, and typically moves a centre by 0.1 eV, or by 0.3 for an early metal's d and 0.7 for a metal's p."}, "notes": ["Our DFT code projects the states on free atoms' orbitals, made orthogonal by Löwdin's method, and our own script averages over energy, so counts and shares are approximate.", "A shell's centre is the mean energy of the middle 80% of its filled states, over all its element's atoms, and its marks are the means around their 10% and 90% points. Its count includes its share of the bonds, so a formally empty shell has one too.", "What a shell has below the lowest energy that is counted, as in the 2s bands of N, O and F, is left out, so its count can be short.", "Energies are from the valence-band top, and states are counted down to −12 eV, or −17 for Cs 5p. A shell may have gaps between its marks, so its centre is a mean and needn't be a level. Weight in a distant band can pull a mark far out, and the centre too.", "The shares of the highest filled and the lowest empty state are means over any states that are degenerate with them. Those within 0.3 eV can differ, since a flatter band nearby can outweigh that state.", "The empty d shell of Cs isn't projected on, so the other atoms' shares take in part of that weight.", "The d shell of Y is wide enough to take in part of the neighbours' states, so its weight in the filled states can be too high.", "These states are calculated without spin–orbit coupling, which would split Cs 5p.", "The remaining notes are on the crystal's structure and ground state.", "The gap in r²SCAN is typically 20 to 30% too narrow, by our tests."], "caution": "Some of these results are doubtful; see the notes after them.", "structure": {"cell": {"a": 3.534, "c": 13.655}, "sites": [["Cs", "2c", "1/3", "2/3", 0.25], ["Y", "2a", 0, 0, 0], ["O", "4f", "1/3", "2/3", 0.5823]], "relaxed_in": "r²SCAN", "starting_structure": "a calculated one from the Materials Project"}, "values": {"filled_shells": {"Cs 5p": {"electrons_per_atom": 5.9, "centre_eV": -7.89, "lower_mark_eV": -9.4, "upper_mark_eV": -6.8}, "Y 4d": {"electrons_per_atom": 1.2, "centre_eV": -1.61, "lower_mark_eV": -2.9, "upper_mark_eV": -0.8}, "O 2p": {"electrons_per_atom": 5.1, "centre_eV": -1.12, "lower_mark_eV": -2.0, "upper_mark_eV": -0.3}}, "shares_within_0.3_eV_of_the_valence_band_top_percent": {"O 2p": 94, "Y 4d": 1, "the rest": 5}, "shares_within_0.3_eV_of_the_conduction_band_bottom_percent": {"Y 4d": 27, "O 2p": 1, "the rest": 72}, "shares_of_the_highest_filled_state_percent": {"O 2p": 94, "the rest": 6}, "shares_of_the_lowest_empty_state_percent": {"Y 4d": 28, "the rest": 71}}, "ground_state": {"method": "r²SCAN", "program": "our DFT code", "energy_above_hull_meV_per_atom": 0, "magnetic_order": "none"}, "notes_on_the_results": {"notes": ["The highest energy at which Cs 5p holds most of the states is −6.45 eV, and the next band begins 3.80 eV above that.", "The rest of the states lies in shells that aren't named, such as most elements' outer s, or in no orbital, as between the atoms. At the conduction-band bottom it is so large that the named shells are a poor description. Most metals' empty p shells aren't projected on, so their neighbours' counts and shares take in part of that weight."]}, "run_times": {"this_property": ["Our DFT code, r²SCAN single point with density of states (8 atoms, 192 k-points, 1,296-point k-mesh for the density of states): 10 s on 16 vCPUs (Intel Xeon)."]}}